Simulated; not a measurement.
{"formula": "YMn3Al4O12", "space_group": "Im-3", "property": "vacancy", "of": {"defect": "Y vacancy", "charge": 0}, "method": {"name": "r²SCAN+U (U = 1.7 eV on Mn) supercell, relaxed in a fixed cell", "program": "dft", "known_error": ""}, "notes": ["It is in an antiferromagnetic supercell of 80 atoms that repeats every 10.1 Å.", "In the compound the chemical potential of Y is at most its element's, and wherever it is lower, the vacancy costs less by as much.", "Only the neutral defect was calculated, though in a crystal with a gap a charged one may cost less.", "The remaining notes are on the crystal's structure and ground state.", "In our tests on oxides, the gap in r²SCAN with a U missed measured ones by 0.5 eV on average, and was about as often too wide as too narrow.", "r²SCAN+U can choose the wrong magnetic order, or give one to a crystal that really has none."], "structure": {"cell": {"a": 7.174}, "sites": [["Y", "2a", 0, 0, 0], ["Mn", "6b", 0, 0.5, 0.5], ["Al", "8c", 0.25, 0.25, 0.25], ["O", "24g", 0, 0.181, 0.3021]], "relaxed_in": "r²SCAN+U (U = 1.7 eV on Mn)", "starting_structure": "a calculated one from the Open Quantum Materials Database"}, "values": {"formation_energy_with_its_atom_put_in_its_element_eV": 13.29, "element_as": "hcp Y (space group P6_3/mmc, ferromagnetic in r²SCAN, unlike the real metal; the moments lower that metal by about 40 meV per Y atom)", "change_of_net_moment_muB": 3.0}, "ground_state": {"method": "r²SCAN+U", "program": "dft", "energy_above_hull_meV_per_atom": 3, "magnetic_order": "antiferromagnetic"}, "notes_on_the_results": {"notes": ["Relaxing moves the nearest atoms: 12 O by 0.14 Å outwards.", "The crystal's gap in r²SCAN+U is 2.98 eV, and the vacancy leaves 3.0 empty states about 0.2 eV above the valence band.", "If Y's charge in the crystal is +3, as was assumed, its vacancy leaves three holes. A U can hold them on single atoms, so relaxations were started with them on chosen atoms, and with none chosen. In the lowest, no single atom with a U takes up much of them. Every start ended in that state. No start put a lone hole on a single anion. Other placements may be lower.", "A learned potential (PET-OMat) gave DFT its first guess, and found no other low minimum by pushing the atoms around this vacancy. Three further starting structures for DFT had a new bond between two of the vacancy's anions, or one anion moved into the empty site. Those gave no clearly lower form. Also relaxed: the same site from a starting structure with bonded anions, 0.93 eV higher (its largest move is O's 0.58 Å and its shortest new contact is O–O at 1.49 Å)."]}, "run_times": {"this_property": ["The learned potential PET-OMat, relaxations of a supercell with a vacancy (79 atoms, 1 defect position): 49 s on 16 vCPUs (AMD EPYC).", "r²SCAN+U relaxation in a fixed cell, 13 runs (2×2×2 k-mesh, spin-polarised): from 20 s (79 atoms, 4 steps) to 4.2 min (79 atoms, 18 steps) on 16 vCPUs (AMD EPYC), summing to 22 min.", "r²SCAN+U single point (40 atoms, 16 k-points, spin-polarised): 13 s on 4 vCPUs (AMD EPYC).", "r²SCAN+U single point, 2 runs (spin-polarised): 8 s (40 atoms, 54 k-points) and 43 s (79 atoms, 3×3×3 k-mesh) on 16 vCPUs (AMD EPYC).", "Together these used 6.3 vCPU-hours.", "Its runs, timed or not, include those on the perfect crystal, but not any shared ones behind its element's energy."]}}